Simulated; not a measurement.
{"formula": "Sc4Co3Zn", "space_group": "P4/mmm", "property": "magnetic ground state among collinear orders", "method": {"name": "r²SCAN", "program": "dft", "known_error": "On metals of V to Ni other than oxides and halides in our tests, it told rightly whether a magnet has a net moment or is an antiferromagnet in 82 of 96, made strong magnets' net moments 14% too large on average, and gave moments to 13 of 22 that have no magnetic order. Its competing phases and elements may have used any of our builds. Put on one zero, their energies agreed within 0.13 meV per atom in nine of ten, but about one magnetic run in fifty ended in another state."}, "notes": ["The moments are spins alone, and a site's is that within a sphere whose radius is about 0.4 of its atom's shortest bond.", "A label such as Sc1 counts that element's sites, in the structure's order.", "r²SCAN puts the magnetic metals Cr, Fe and Co too low in energy beside many of their compounds, so one that has been made can seem unstable, most of all where that element is among its competing phases.", "Plain r²SCAN's moments in the antiferromagnetic metals that we tested were about right where the measured ones are large, but 1 to 2 μB too high where those are about 2 μB or less. Plain r²SCAN also gives moments, small or large, to many metals that have no magnetic order."], "caution": "Some of these results are doubtful; see the notes after them.", "values": {"magnetic_order": "antiferromagnetic", "kind_of_order_is_decided_in_this_method": true, "net_moment_μB_per_formula_unit": 0.0, "site_moments_μB": {"Sc1": [0.37, -0.37], "Sc2": [0.21, -0.21], "Co1": [1.19, -1.19], "Co2": [1.26, -1.26]}, "list_of_orders": [{"order": "the ground state's order (spins opposed in none of the Co1–Co2 pairs at 3.17 Å, none of the Co1–Co1 pairs at 3.19 Å and all of the Co2–Co2 pairs at 6.54 Å)", "energy_meV_per_magnetic_atom": -10.9}, {"order": "parallel spins on Co1 and Co2", "energy_meV_per_magnetic_atom": 0}, {"order": "spins opposed in half of the Co1–Co2 pairs at 3.17 Å, none of the Co1–Co1 pairs at 3.19 Å and all of the Co2–Co2 pairs at 6.54 Å", "energy_meV_per_magnetic_atom": 4.3}, {"order": "spins opposed in all of the Co1–Co2 pairs at 3.17 Å, none of the Co1–Co1 pairs at 3.19 Å and none of the Co2–Co2 pairs at 6.54 Å", "energy_meV_per_magnetic_atom": 10.2}]}, "structure": {"cell": {"a": 3.172, "c": 12.993}, "sites": [["Sc", "2g", 0, 0, 0.1197], ["Sc", "2g", 0, 0, 0.3582], ["Co", "1c", 0.5, 0.5, 0], ["Co", "2h", 0.5, 0.5, 0.2445], ["Zn", "1d", 0.5, 0.5, 0.5]], "relaxed_in": "r²SCAN", "starting_structure": "a guess, made by putting other elements into another crystal's structure, and relaxing or resizing it with learned potentials"}, "ground_state": {"method": "r²SCAN", "program": "dft", "energy_above_hull_meV_per_atom": 1}, "notes_on_the_results": {"notes": ["By their coarse meshes of k-points, the list's energies can be several meV off.", "Spins are parallel out to 6.35 Å, and opposed in all of the Co2–Co2 pairs at 6.64 Å and in none of the Co1–Co1 pairs at 7.09 Å. The spins form (001) layers 3.2 to 6.6 Å apart, three up and three down.", "This is the lowest state found from 15 collinear starts. The list's distances and energies, per Co, are from rougher runs with fewer k-points, on the structure relaxed from parallel spins. With the two compared states relaxed and with the full k-points, this state lies 13.4 meV per Co below the state whose large Co spins are parallel. The list leaves out further states, from +13.0 up."]}}